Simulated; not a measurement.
{"formula": "La2ZrSe5", "space_group": "Pnma", "property": "phonon spectrum", "method": {"name": "harmonic phonons by finite displacements in r²SCAN+rVV10", "program": "The DFT code for the forces and phonopy 4.13 for the interpolation, with our own scripts for the force constants and sums", "known_error": "In our tests of r²SCAN on insulators without moments, the highest optical frequency at Γ, without any longitudinal shift, was typically 1.3% from the measured one (91 crystals) and the entropy at 298 K 1.2% (62), with nine in ten within about 6 and 4%, but one soft polar mode was 30% too low."}, "notes": ["The force constants are from frozen waves at 8 distinct wavevectors, on a superlattice that is at least 15 Å across.", "The LO–TO splitting is from Born charges and ε∞ found by perturbation theory with r²SCAN.", "The optical frequencies at Γ are without the shift of the longitudinal modes.", "The sums over the modes are given whether or not the crystal survives to each temperature, and leave out anharmonicity and thermal expansion.", "An instability between the calculated wavevectors could be missed, as could a weak one to a uniform strain.", "The Debye temperature is that of a Debye spectrum with the same mean frequency, and can lie far from the usual one, which rests on the sound waves.", "The dispersion's lines are in the reciprocal axes of the conventional cell, and run from Γ up to the wave that doubles the primitive cell. A point with * is interpolated, which is least sure for the lowest branches, and can make a real mode imaginary. At ζ = 0 the longitudinal modes have their shift for that direction. Only the lowest and the highest modes are listed, and … stands for the rest.", "Wavevectors q are in the reciprocal axes of the conventional cell."], "caution": "The crystal's structure or ground state is in some doubt; see the notes after the results.", "values": {"has_imaginary_modes": false, "highest_frequency_cm-1": 249, "optical_frequencies_at_gamma_cm-1": [42, 46, 59, 59, 62, 65, 71, 74, 74, 76, 80, 80, 82, 84, 86, 88, 90, 90, 91, 94, 97, 98, 99, 102, 106, 107, 108, 108, 110, 111, 113, 114, 115, 119, 120, 123, 124, 126, 127, 128, 128, 130, 132, 133, 134, 135, 136, 138, 140, 142, 144, 146, 146, 146, 147, 147, 148, 149, 151, 151, 154, 156, 156, 159, 159, 160, 162, 166, 171, 175, 177, 179, 180, 184, 190, 192, 194, 194, 194, 197, 199, 201, 201, 202, 207, 207, 209, 212, 213, 214, 225, 225, 235], "highest_longitudinal_frequency_at_gamma_cm-1": 249, "frequencies_at_zone_boundary_cm-1": {"q = (1/2, 0, 0)": [26, 26, 35, 35, 53, 53, 58, 58, 71, 71, 73, 73, 78, 78, 81, 81, 82, 82, 86, 86, 94, 94, 96, 96, 100, 100, 104, 104, 108, 108, 111, 111, 111, 111, 115, 115, 119, 119, 123, 123, 125, 125, 128, 128, 131, 131, 132, 132, 136, 136, 142, 142, 144, 144, 144, 144, 147, 147, 149, 149, 151, 151, 155, 155, 157, 157, 160, 160, 163, 163, 170, 170, 176, 176, 179, 179, 188, 188, 194, 194, 195, 195, 197, 197, 202, 202, 206, 206, 207, 207, 216, 216, 225, 225, 235, 235], "q = (0, 0, 1/2)": [38, 38, 52, 52, 58, 58, 71, 71, 73, 73, 73, 73, 75, 75, 77, 77, 85, 85, 87, 87, 88, 88, 93, 93, 96, 96, 102, 102, 104, 104, 105, 105, 110, 110, 112, 112, 117, 117, 122, 122, 122, 122, 127, 127, 132, 132, 134, 134, 134, 134, 139, 139, 141, 141, 145, 145, 147, 147, 152, 152, 152, 152, 153, 153, 155, 155, 161, 161, 165, 165, 173, 173, 181, 181, 183, 183, 185, 185, 188, 188, 192, 192, 198, 198, 200, 200, 206, 206, 214, 214, 219, 219, 227, 227, 229, 229], "q = (1/2, 1/2, 0)": [43, 43, 43, 43, 58, 58, 58, 58, 74, 74, 74, 74, 81, 81, 81, 81, 89, 89, 89, 89, 99, 99, 99, 99, 102, 102, 102, 102, 106, 106, 106, 106, 110, 110, 110, 110, 120, 120, 120, 120, 123, 123, 123, 123, 133, 133, 133, 133, 136, 136, 136, 136, 142, 142, 142, 142, 147, 147, 147, 147, 152, 152, 152, 152, 159, 159, 159, 159, 167, 167, 167, 167, 178, 178, 178, 178, 190, 190, 190, 190, 194, 194, 194, 194, 199, 199, 199, 199, 214, 214, 214, 214, 237, 237, 237, 237], "q = (0, 1/2, 0)": [47, 47, 53, 53, 55, 55, 57, 57, 65, 65, 72, 72, 79, 79, 84, 84, 85, 85, 95, 95, 99, 99, 99, 99, 102, 102, 104, 104, 105, 105, 106, 106, 107, 107, 112, 112, 114, 114, 118, 118, 128, 128, 128, 128, 132, 132, 134, 134, 136, 136, 140, 140, 140, 140, 141, 141, 145, 145, 149, 149, 151, 151, 158, 158, 158, 158, 162, 162, 163, 163, 165, 165, 175, 175, 178, 178, 185, 185, 192, 192, 194, 194, 198, 198, 199, 199, 201, 201, 211, 211, 222, 222, 229, 229, 242, 242], "q = (0, 1/2, 1/2)": [49, 49, 52, 52, 61, 61, 62, 62, 75, 75, 76, 76, 78, 78, 79, 79, 83, 83, 89, 89, 89, 89, 90, 90, 98, 98, 103, 103, 106, 106, 109, 109, 112, 112, 117, 117, 121, 121, 123, 123, 125, 125, 129, 129, 131, 131, 132, 132, 140, 140, 141, 141, 144, 144, 146, 146, 146, 146, 150, 150, 152, 152, 152, 152, 154, 154, 154, 154, 164, 164, 173, 173, 175, 175, 178, 178, 182, 182, 182, 182, 190, 190, 192, 192, 206, 206, 209, 209, 212, 212, 215, 215, 230, 230, 233, 233], "q = (1/2, 1/2, 1/2)": [49, 49, 49, 49, 63, 63, 63, 63, 71, 71, 71, 71, 78, 78, 78, 78, 85, 85, 85, 85, 94, 94, 94, 94, 103, 103, 103, 103, 108, 108, 108, 108, 115, 115, 115, 115, 120, 120, 120, 120, 127, 127, 127, 127, 130, 130, 130, 130, 138, 138, 138, 138, 145, 145, 145, 145, 148, 148, 148, 148, 150, 150, 150, 150, 155, 155, 155, 155, 170, 170, 170, 170, 177, 177, 177, 177, 181, 181, 181, 181, 193, 193, 193, 193, 205, 205, 205, 205, 218, 218, 218, 218, 230, 230, 230, 230], "q = (1/2, 0, 1/2)": [52, 52, 53, 53, 56, 56, 63, 63, 66, 66, 75, 75, 77, 77, 77, 77, 86, 86, 86, 86, 90, 90, 94, 94, 95, 95, 101, 101, 105, 105, 106, 106, 112, 112, 116, 116, 118, 118, 119, 119, 123, 123, 125, 125, 127, 127, 134, 134, 136, 136, 138, 138, 144, 144, 144, 144, 145, 145, 148, 148, 149, 149, 152, 152, 161, 161, 162, 162, 165, 165, 174, 174, 183, 183, 186, 186, 186, 186, 188, 188, 193, 193, 199, 199, 203, 203, 206, 206, 208, 208, 214, 214, 226, 226, 233, 233]}, "dispersion_cm-1": {"(ζ, 0, 0)": {"ζ = 0": [0, 0, 0, 42, 46, 59, 61, 62, 65, 71, 74, 74, 76, 80, 80, 85, 86, "…", 213, 214, 225, 225, 235, 237], "ζ = 1/4*": [14, 18, 24, 40, 46, 56, 63, 63, 65, 72, 73, 73, 76, 78, 79, "…", 215, 215, 225, 225, 235, 236], "ζ = 1/2": [26, 26, 35, 35, 53, 53, 58, 58, 71, 71, 73, 73, 78, 78, 81, 81, 82, 82, 86, 86, 94, 94, 96, 96, 100, 100, 104, 104, 108, 108, "…", 207, 207, 207, 207, 216, 216, 225, 225, 235, 235]}, "(0, ζ, 0)": {"ζ = 0": [0, 0, 0, 42, 46, 59, 59, 61, 65, 71, 74, 74, 76, 80, 80, 82, 85, "…", 213, 214, 225, 225, 235, 249], "ζ = 1/4*": [25, 28, 42, 48, 50, 58, 60, 62, 69, 69, 69, 70, 73, 79, 83, "…", 219, 227, 232, 233, 248], "ζ = 1/2": [47, 47, 53, 53, 55, 55, 57, 57, 65, 65, 72, 72, 79, 79, 84, 84, 85, 85, 95, 95, 99, 99, 99, 99, 102, 102, 104, 104, 105, 105, "…", 201, 201, 211, 211, 222, 222, 229, 229, 242, 242]}, "(0, 0, ζ)": {"ζ = 0": [0, 0, 0, 42, 46, 59, 59, 63, 65, 71, 74, 74, 76, 80, 80, 82, 85, "…", 213, 214, 225, 225, 225, 240], "ζ = 1/4*": [21, 30, 43, 49, 49, 57, 60, 61, 65, 73, 73, 76, 77, 79, 79, 83, "…", 221, 223, 226, 226, 236], "ζ = 1/2": [38, 38, 52, 52, 58, 58, 71, 71, 73, 73, 73, 73, 75, 75, 77, 77, 85, 85, 87, 87, 88, 88, 93, 93, 96, 96, 103, 103, 104, 104, "…", 206, 206, 214, 214, 219, 219, 227, 227, 229, 229]}}, "density_of_states": {"bin_width_cm-1": 20, "percent_of_modes": [0, 1, 5, 9, 12, 12, 15, 16, 8, 11, 7, 4, 0]}, "mean_frequency_cm-1": 135, "mean_frequency_by_element_cm-1": {"La": 106, "Zr": 161, "Se": 142}, "debye_temperature_of_the_mean_frequency_K": 260, "widest_gap_cm-1": 0, "zero_point_energy_meV_per_atom": 25.2, "vibrational_free_energy_meV_per_atom": {"50 K": 24, "100 K": 20, "200 K": -3, "298 K": -37, "600 K": -186, "1000 K": -443}, "vibrational_entropy_J_per_K_mol_atoms": {"50 K": 4.6, "100 K": 14.2, "200 K": 28.7, "298 K": 38.1, "600 K": 55.1, "1000 K": 67.8}, "isochoric_heat_capacity_J_per_K_mol_atoms": {"50 K": 9.3, "100 K": 18.1, "200 K": 22.9, "298 K": 24.0, "600 K": 24.7, "1000 K": 24.9}, "isochoric_specific_heat_at_298_K_J_per_g_K": 0.251, "mean_on_site_force_constant_N_per_m": {"La": 105, "Zr": 159, "Se": 103}, "rms_displacement_along_one_axis_at_298_K_Å": {"La": 0.089, "Zr": 0.083, "Se": 0.09}, "rms_displacement_along_one_axis_at_0_K_Å": {"La": 0.037, "Zr": 0.038, "Se": 0.042}, "rms_displacement_by_axis_at_298_K_Å": {"La": {"a": 0.097, "b": 0.078, "c": 0.091}, "Zr": {"a": 0.085, "b": 0.085, "c": 0.079}, "Se": {"a": 0.098, "b": 0.085, "c": 0.087}}}, "structure": {"cell": {"a": 11.999, "b": 8.558, "c": 7.734}, "sites": [["La", "8d", 0.1724, 0.0001, 0.0568], ["Zr", "4c", 0.0099, 0.25, 0.5756], ["Se", "4c", 0.0048, 0.25, 0.9445], ["Se", "4c", 0.1913, 0.25, 0.3572], ["Se", "4c", 0.2908, 0.25, 0.8388], ["Se", "8d", 0.0747, 0.5366, 0.6771]], "relaxed_in": "r²SCAN+rVV10", "starting_structure": "a calculated one from the Materials Project"}, "ground_state": {"method": "r²SCAN+rVV10", "program": "dft", "energy_above_hull_meV_per_atom": 0, "magnetic_order": "none"}, "notes_on_the_results": {"notes": ["The zone's boundary is listed only where a wave doubles the cell. The softest mode there has 47% of its kinetic energy on Se and 44% on La, and moves the atoms mostly along c. La moves furthest.", "The spectrum has no gap wider than 6 cm⁻¹.", "The remaining notes are on the crystal's structure and ground state.", "At its size, the gap in r²SCAN+rVV10 is typically 20 to 40% too narrow, by our tests, and can be under half the real one."]}, "run_times": {"this_property": ["r²SCAN+rVV10 single point, 121 runs: from 22 s (32 atoms, 32 k-points) to 3.1 min (64 atoms, 16 k-points) on 16 vCPUs, summing to 2.4 h.", "r²SCAN DFPT permittivity and Born charges with their ground state (32 atoms, 36 k-points, further k-points of its own for the field's response): 2.2 min on 16 vCPUs (AMD EPYC).", "phonopy, phonon spectrum and thermal properties from given force constants (32 atoms): 9 s on 4 vCPUs (Intel Xeon).", "phonopy, phonon density of states from given force constants (32 atoms): 2 s on 4 vCPUs (Intel Xeon).", "phonopy, phonon dispersion from given force constants (32 atoms): 2 s on 4 vCPUs (Intel Xeon).", "Together these used 40 vCPU-hours."]}}